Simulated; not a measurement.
{"formula": "ThZnPN", "space_group": "R-3m", "property": "orbital make-up of the electronic states", "method": {"name": "r²SCAN, with Löwdin's projections of the states", "program": "our DFT code", "known_error": "In our tests on 61 crystals, our DFT code and VASP agreed within 0.05 eV on a centre and 1 point on a share nine times in ten, but another choice of orbitals often changes a share by 10 to 60% of itself, and typically moves a centre by 0.1 eV, or by 0.3 for an early metal's d and 0.7 for a metal's p."}, "notes": ["Our DFT code projects the states on free atoms' orbitals, made orthogonal by Löwdin's method, and our own script averages over energy, so counts and shares are approximate.", "A shell's centre is the mean energy of the middle 80% of its filled states, over all its element's atoms, and its marks are the means around their 10% and 90% points. Its count includes its share of the bonds, so a formally empty shell has one too.", "What a shell has below the lowest energy that is counted, as in the 2s bands of N, O and F, is left out, so its count can be short.", "In our tests against measurement (in arXiv:1505.05245 and arXiv:2007.11150), r²SCAN put the d states of Zn and Cd 1.6 to 3.2 eV too high.", "Energies are from the valence-band top, and states are counted down to −12 eV, or −17 for Zn 3d. A shell may have gaps between its marks, so its centre is a mean and needn't be a level. Weight in a distant band can pull a mark far out, and the centre too.", "The shares of the highest filled and the lowest empty state are means over any states that are degenerate with them. Those within 0.3 eV can differ, since a flatter band nearby can outweigh that state.", "In reality the 5f states of Th are much changed by spin–orbit coupling and by correlation, which are left out, so their figures are only a rough guide.", "The rest of the states lies in shells that aren't named, such as most elements' outer s, or in no orbital, as between the atoms. Most metals' empty p shells aren't projected on, so their neighbours' counts and shares take in part of that weight.", "The d shell of Th is wide enough to take in part of the neighbours' states, so its weight in the filled states can be too high.", "The f shell of Th is empty in the free atom, so its count is mixed in from other states, and its weight in the filled states depends much on the projection.", "r²SCAN puts the empty f levels of Th too low, so their share of the lowest empty states can be too high.", "These states are calculated without spin–orbit coupling, which would split Th 5f and Th 6d.", "The remaining notes are on the crystal's structure and ground state.", "The gap in r²SCAN is typically 20 to 30% too narrow, by our tests."], "structure": {"cell": {"a": 4.008, "c": 31.432}, "sites": [["Th", "6c", 0, 0, 0.1199], ["Zn", "6c", 0, 0, 0.3039], ["P", "6c", 0, 0, 0.3846], ["N", "6c", 0, 0, 0.1954]], "relaxed_in": "r²SCAN", "starting_structure": "a calculated one from the Alexandria database"}, "values": {"filled_shells": {"Th 6d": {"electrons_per_atom": 2.0, "centre_eV": -3.32, "lower_mark_eV": -9.0, "upper_mark_eV": -1.6}, "Th 5f": {"electrons_per_atom": 0.6, "centre_eV": -1.87, "lower_mark_eV": -4.3, "upper_mark_eV": -0.7}, "Zn 3d": {"electrons_per_atom": 10.0, "centre_eV": -7.08, "lower_mark_eV": -7.3, "upper_mark_eV": -6.6}, "P 3p": {"electrons_per_atom": 4.4, "centre_eV": -2.6, "lower_mark_eV": -5.7, "upper_mark_eV": -0.8}, "N 2p": {"electrons_per_atom": 3.8, "centre_eV": -2.35, "lower_mark_eV": -3.5, "upper_mark_eV": -1.0}}, "shares_within_0.3_eV_of_the_valence_band_top_percent": {"P 3p": 73, "Th 5f": 9, "N 2p": 7, "Zn 3d": 5, "Th 6d": 4, "the rest": 3}, "shares_within_0.3_eV_of_the_conduction_band_bottom_percent": {"Th 5f": 34, "Th 6d": 20, "P 3p": 7, "N 2p": 2, "Zn 3d": 1, "the rest": 36}, "shares_of_the_highest_filled_state_percent": {"P 3p": 78, "Th 5f": 10, "Zn 3d": 5, "N 2p": 4, "Th 6d": 1, "the rest": 3}, "shares_of_the_lowest_empty_state_percent": {"Th 5f": 40, "Th 6d": 19, "N 2p": 3, "P 3p": 2, "the rest": 37}}, "ground_state": {"method": "r²SCAN", "program": "our DFT code", "energy_above_hull_meV_per_atom": 0, "magnetic_order": "none"}, "run_times": {"this_property": ["Our DFT code, r²SCAN single point with density of states (8 atoms, 7×7×7 k-mesh, 16×16×16 k-mesh for the density of states): 29 s on 16 vCPUs (Intel Xeon)."]}}